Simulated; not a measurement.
{"formula": "Ag2CuF4", "space_group": "Cmmm", "property": "effective masses", "method": {"name": "r²SCAN without spin–orbit coupling or phonons, as the bare bands' conductivity masses, averaged over each edge's carriers at 300 K", "program": "The DFT code and BoltzTraP2 26.3.1", "known_error": "We have no test on magnets or on bands as narrow as its electrons' and holes', whose masses depend strongly on the functional, and whose real carriers often hop as small polarons."}, "notes": ["A carrier's mass is the harmonic mean over directions.", "The distance to the next band is the least at one k-point, among the states within 0.1 eV of the edge.", "The moments are held in their order, which a real crystal may have lost at 300 K. Another order, even of nearly the same energy, can halve or double a heavy mass.", "Values are capped at 50 mₑ. A heavier mass is only rough, and the interpolation's noise can make it far too light.", "The remaining notes are on the crystal's structure and ground state.", "r²SCAN can choose the wrong magnetic order, or give one to a crystal that really has none."], "caution": "Some of these results are doubtful; see the notes after them.", "values": {"electron_mass_mₑ": 5.6, "electron_masses_by_direction_mₑ": {"along c": 2.5, "along a": 7.5, "along b": "over 50"}, "electron_density_of_states_mass_mₑ": 4.7, "effective_density_of_conduction_states_at_300_K_per_cm3": 2.5e+20, "distance_to_the_next_conduction_band_of_its_spin_eV": 0.34, "hole_mass_mₑ": 7.7, "hole_masses_by_direction_mₑ": {"along c": 2.6, "along b": "over 50", "along a": "over 50"}, "hole_density_of_states_mass_mₑ": 11, "effective_density_of_valence_states_at_300_K_per_cm3": 9.6e+20, "distance_to_the_next_valence_band_of_its_spin_eV": 0.19}, "structure": {"cell": {"a": 7.73, "b": 9.195, "c": 3.159}, "sites": [["Ag", "4e", 0.25, 0.25, 0], ["Cu", "2c", 0.5, 0, 0.5], ["F", "4g", 0.3196, 0, 0], ["F", "4j", 0, 0.2955, 0.5]], "relaxed_in": "r²SCAN", "starting_structure": "a calculated one from the Alexandria database"}, "ground_state": {"method": "r²SCAN", "program": "dft", "energy_above_hull_meV_per_atom": 60, "magnetic_order": "antiferromagnetic", "kind_of_order_is_decided_in_this_method": false}, "notes_on_the_results": {"notes": ["Electrons: 2.53 mₑ along c, 7.46 along a and 170 along b, with a harmonic mean of 5.60. Their density-of-states mass, with all bands and valleys, is 4.66 mₑ. At the edge's own wavevector, the next band of its spin lies 0.34 eV higher. Among the states within 0.1 eV of the edge, that vertical distance is no smaller.", "Holes: 2.57 mₑ along c, over 1500 along b and over 1500 along a, with a harmonic mean of 7.70. Their density-of-states mass, with all bands and valleys, is 11.3 mₑ. At the edge's own wavevector, the next band of its spin lies 0.26 eV lower. Among the states within 0.1 eV of the edge, that vertical distance falls to about 0.19 eV.", "HSE06 puts a band edge in another valley, so the masses may differ from these.", "The gap of these bands, 0.97 eV, is well under HSE06's, 2.76, but HSE06 can overstate the gaps of such compounds, so either may be the nearer.", "The magnetic cell is twice as large as the crystal's primitive cell. That folds the bands, so the next band can be the same one, brought from another wavevector.", "The remaining notes are on the crystal's structure and ground state.", "The crystal lies 60 meV per atom above another structure of this formula, one from our own calculations in space group P2_1/c.", "The magnetic order is undecided, since the lowest states are too close to rank with confidence.", "The gap depends on the order: in r²SCAN and on the same k-points, another state, with a net moment of 1.0 μB per formula unit, has a gap that is 0.11 eV narrower.", "Without a U, the gap in r²SCAN of a compound with moments on an open d shell can be several times too narrow."]}, "run_times": {"this_property": ["r²SCAN single point with band energies, 6 runs (14 atoms, 162 k-points, spin-polarised): from 11 s (bands at 1 k-point) to 36 s (bands at 320 k-points) on 16 vCPUs (AMD EPYC), summing to 2.4 min.", "BoltzTraP2, band interpolation and Boltzmann transport (14 atoms, 12 bands, 302 irreducible k-points): 8 s on 4 vCPUs (Intel Xeon).", "Together these used 38 vCPU-minutes."]}}